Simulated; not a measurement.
{"title": "Hf dissolved in Ni₂Al₃", "series": ["Guests in Ni₂Al₃, on the Al site", "Guests in Ni₂Al₃, on the Ni site", "Hf in intermetallic compounds, on a host atom's site"], "method": "Plane-wave PAW DFT in our DFT code, in a neutral periodic cell of the ideal crystal, of fixed size, at 0 K, with no zero-point energy or spin–orbit coupling. The learned potential PET-MAD-S 1.6 proposed starting structures, and gives none of the values. r²SCAN relaxed them with quicker settings: a 2×2×2 k-mesh, a smearing of 0.2 eV, coarser grids, larger cores for a host's late metals, and plane waves that fade out around 390 eV. r²SCAN's energies are single points at those structures, on a 6×6×6 mesh (interpolated from a coarser one) with that cutoff at 510 eV and a search for lower electronic and magnetic states, and are extrapolated from a smearing of 0.1 eV to none. PBEsol, RPBE and optB86b-vdW gave single points on the coarse mesh, with spin only where r²SCAN has moments and with those structures stretched to each one's own lattice, and take r²SCAN's correction for the mesh.", "definitions": "A solution energy is that of putting one guest atom in the crystal, and is positive where that costs energy. The guest comes from hexagonal close-packed Hf. A removed host atom goes to a reservoir at either of two limits. Each is where the host meets that pure element (face-centred cubic Ni; face-centred cubic Al) or, if that comes first, where the other element's vacancies cost nothing. Each method has its own limits, which are named as in r²SCAN. These are outer bounds, which ignore antisites, the host's other compounds and any that the guest would form. A relaxation volume is by how much the defect would swell the crystal at a fixed shape (which the bulk modulus also assumes), from the cell's pressure. The strain energy is roughly what that swelling would take off the solution energy, and hasn't been taken off. A route's highest saddle includes the making of any vacancy, and so is its activation energy in equilibrium, along its easiest direction. Routes and sites that aren't listed aren't compared, and may be lower.", "known_errors": "These solution energies haven't been checked against measurements. In compounds, activation energies were on average 51% off the measured ones, and 9 of 10 were too high. That misses our mark for the values. In tests, a final mesh 1.6 times as dense moved 9 solution energies by 0.03 eV on average (0.9% of their size, and 0.06 eV at most). Cells of twice the size moved 15 solution energies by 0.05 eV on average (1.4% of their size, and 0.19 eV at most). VASP in our DFT code's place moved 9 solution energies by 0.01 eV on average (0.3% of their size, and 0.03 eV at most).", "doubts": ["Some of these results are doubtful; see the notes after them."], "host": {"name": "Ni₂Al₃", "structure": "Ni₂Al₃ type", "space_group": "P-3m1 (164)", "r²SCAN lattice constants, Å": [4.005, 4.005, 4.869], "r²SCAN bulk modulus, GPa": 145, "supercell": "90 sites, at least 11.96 Å from their images", "formation energy, eV per atom": {"r²SCAN": -0.64, "PBEsol": -0.62, "RPBE": -0.6, "optB86b-vdW": -0.62}, "r²SCAN mean Bader charges, e": {"Ni": -2.75, "Al": 1.83}, "r²SCAN chemical potentials, in eV from the pure elements'": {"Ni-rich": {"Ni": 0.0, "Al": -1.06}, "Al-rich": {"Ni": -1.6, "Al": 0.0}}}, "sites": {"on the Ni site": {"solution energy, eV": {"against pure Ni": {"r²SCAN": 4.09, "PBEsol": 3.95, "RPBE": 3.68, "optB86b-vdW": 3.87}, "Ni-rich": {"r²SCAN": 4.09, "PBEsol": 3.95, "RPBE": 3.68, "optB86b-vdW": 3.87}, "Al-rich": {"r²SCAN": 2.49, "PBEsol": 2.39, "RPBE": 2.19, "optB86b-vdW": 2.32}}, "agreement": "r²SCAN, PBEsol, RPBE and optB86b-vdW put its value against pure Ni from 3.68 to 4.09 eV, a spread of 10% of r²SCAN's value.", "in r²SCAN": {"guest's nearest atoms' distances, Å": {"Al": [2.6, 2.62, 2.67, 2.67, 2.68, 2.79, 2.79, 2.8], "Ni": [2.66, 2.66, 2.67]}, "guest's Bader charge, e": 0.57, "guest's Bader volume, Å³": 17.6, "guest's moment, μB": 0.0, "relaxation volume, Å³": 19.7, "those distances in the perfect crystal, Å": {"Al": [2.42, 2.42, 2.42, 2.42, 2.44, 2.52, 2.52, 2.52], "Ni": [2.72, 2.72, 2.72]}, "guest's distance from the site, Å": 0.02, "largest move of a host atom, Å": 0.36, "strain energy of the fixed cell, eV": 0.14, "atoms around the guest (x y z from it, Å)": "Al 0.01 0.02 -2.60; Al 0.01 0.02 2.62; Ni -1.97 -1.12 -1.38; Ni 1.98 -1.12 -1.38; Al 0.00 -2.47 -1.02; Ni 0.00 2.29 -1.38; Al -2.14 1.25 -1.00; Al 2.15 1.25 -0.99; Al -2.23 -1.27 1.11; Al 2.23 -1.27 1.11; Al 0.01 2.57 1.10"}}, "on the Al site": {"solution energy, eV": {"against pure Al": {"r²SCAN": 1.05, "PBEsol": 1.0, "RPBE": 0.95, "optB86b-vdW": 0.99}, "Ni-rich": {"r²SCAN": -0.02, "PBEsol": -0.04, "RPBE": -0.04, "optB86b-vdW": -0.04}, "Al-rich": {"r²SCAN": 1.05, "PBEsol": 1.0, "RPBE": 0.95, "optB86b-vdW": 0.99}}, "agreement": "r²SCAN, PBEsol, RPBE and optB86b-vdW put its value against pure Al from 0.95 to 1.05 eV, a spread of 10% of r²SCAN's value.", "in r²SCAN": {"guest's nearest atoms' distances, Å": {"Ni": [2.49, 2.49, 2.49, 2.49, 2.49, 2.49], "Al": [2.94, 2.94, 2.94, 2.94, 2.94, 2.94]}, "guest's Bader charge, e": 1.49, "guest's Bader volume, Å³": 13.4, "guest's moment, μB": 0.0, "relaxation volume, Å³": 9.2, "those distances in the perfect crystal, Å": {"Ni": [2.42, 2.42, 2.42, 2.42, 2.42, 2.42], "Al": [2.88, 2.88, 2.88, 2.88, 2.88, 2.88]}, "guest's distance from the site, Å": 0.0, "largest move of a host atom, Å": 0.07, "strain energy of the fixed cell, eV": 0.03, "atoms around the guest (x y z from it, Å)": "Ni 0.00 2.38 0.73; Ni 2.06 -1.19 0.73; Ni 2.06 1.19 -0.73; Ni -2.06 -1.19 0.73; Ni -2.06 1.19 -0.73; Ni 0.00 -2.38 -0.73; Al 0.00 -2.38 1.73; Al -2.06 1.19 1.73; Al 2.06 1.19 1.73; Al 0.00 2.38 -1.73; Al 2.06 -1.19 -1.73; Al -2.06 -1.19 -1.73", "each Wyckoff site's energy over the lowest, with the quicker settings, eV": [["1a", 0.0], ["2d", 0.01]]}}}, "compared": {"Ni-rich": {"lowest of these sites": {"r²SCAN": "Al site", "PBEsol": "Al site", "RPBE": "Al site", "optB86b-vdW": "Al site"}, "each route's highest saddle over the guest on its lowest site, eV": {"by Ni vacancies": {"r²SCAN": 6.91, "PBEsol": 6.63, "RPBE": 6.21, "optB86b-vdW": 6.46}, "by Al vacancies": {"r²SCAN": 2.74, "PBEsol": 2.53, "RPBE": 2.28, "optB86b-vdW": 2.37}}, "lowest of these routes": {"r²SCAN": "by Al vacancies", "PBEsol": "by Al vacancies", "RPBE": "by Al vacancies", "optB86b-vdW": "by Al vacancies"}}, "Al-rich": {"lowest of these sites": {"r²SCAN": "Al site", "PBEsol": "Al site", "RPBE": "Al site", "optB86b-vdW": "Al site"}, "each route's highest saddle over the guest on its lowest site, eV": {"by Ni vacancies": {"r²SCAN": 2.65, "PBEsol": 2.49, "RPBE": 2.24, "optB86b-vdW": 2.35}, "by Al vacancies": {"r²SCAN": 3.81, "PBEsol": 3.57, "RPBE": 3.27, "optB86b-vdW": 3.39}}, "lowest of these routes": {"r²SCAN": "by Ni vacancies", "PBEsol": "by Ni vacancies", "RPBE": "by Ni vacancies", "optB86b-vdW": "by Ni vacancies"}}}, "notes_on_the_results": {"doubts": ["In r²SCAN the guest and a vacancy on the Ni sites still attract by 0.37 eV when 4.15 Å apart. If that comes from the cell's size, that site's solution, binding and activation energies are off by up to as much.", "The route by Ni vacancies has doubts, which its own record lists.", "The route by Al vacancies has doubts, which its own record lists."]}, "run_times": ["r²SCAN relaxation of the perfect supercell, in our DFT code (90 atoms): 26 s on 16 vCPUs (AMD EPYC).", "r²SCAN single points at the full cutoff, on the fine mesh with a search for lower electronic states, and on the coarse mesh, in our DFT code, 3 runs (90 atoms): 25 to 34 s each on one H100.", "single points in PBEsol, RPBE, optB86b-vdW, in our DFT code, 3 runs (90 atoms): 9 to 14 s each on one H100.", "relaxations of a reference crystal or molecule in each functional, in our DFT code, 8 runs (1 to 5 atoms): 6 to 34 s each on 8 vCPUs (AMD EPYC, Intel Xeon).", "a search for single sites' forms with the learned potential PET-MAD-S 1.6, which only proposes structures, 2 runs (90 atoms): 76 to 96 s each on 4 vCPUs (AMD EPYC).", "r²SCAN relaxations of one site, in our DFT code, 2 runs (90 atoms): 40 to 62 s each on 8 vCPUs (AMD EPYC 9755)."]}